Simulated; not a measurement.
{"formula": "CaCN2", "space_group": "P2_1/c", "property": "spin–orbit splittings at the band edges", "method": {"name": "r²SCAN with spin–orbit coupling", "program": "dft", "known_error": "In our tests on 11 semiconductors with no atom heavier than tellurium, r²SCAN's split-off energies were typically 5% under the measured ones (in Carrier and Wei, arXiv:cond-mat/0403409), while its gaps are usually too narrow, and its spin splittings have had only one test against measurement (Sakano et al., arXiv:1205.3005)."}, "notes": ["The bands, and so the gap, were made self-consistent with spin–orbit coupling, with no atom moved.", "The crystal has an inversion, which with time reversal keeps every level twofold, so no band's spins are split.", "Coordinates of k are in the reciprocal axes of the conventional cell.", "The remaining notes are on the crystal's structure and ground state.", "The gap in r²SCAN is typically 20 to 30% too narrow, by our tests."], "structure": {"cell": {"a": 6.183, "b": 6.081, "c": 6.698, "beta": 116.68}, "sites": [["Ca", "4e", 0.2347, 0.1388, 0.2638], ["C", "4e", 0.2211, 0.6399, 0.1522], ["N", "4e", 0.0702, 0.7193, 0.6319], ["N", "4e", 0.3701, 0.0025, 0.6704]], "relaxed_in": "r²SCAN", "starting_structure": "a calculated one from the Alexandria database"}, "values": {"r²SCAN_gap_without_the_coupling_eV": 4.49, "r²SCAN_gap_with_the_coupling_eV": 4.49, "valence_top_at": "near k = (0.5, 0.46, 0)", "conduction_bottom_at": "near k = (0.35, 0.33, 0.06)", "valence_spin_splitting_meV": 0, "valence_spin_splitting_coefficient_α_eV_Å": 0, "conduction_spin_splitting_meV": 0, "conduction_spin_splitting_coefficient_α_eV_Å": 0}, "ground_state": {"method": "r²SCAN", "program": "dft", "energy_above_hull_meV_per_atom": 67, "magnetic_order": "none"}, "notes_on_the_results": {"notes": ["Without the coupling, neither edge is a threefold level that lies clear of the other bands, so no split-off energy is given.", "The remaining notes are on the crystal's structure and ground state.", "The crystal lies 67 meV per atom above another structure of this formula, a measured one (COD 1539973) in space group R-3m."]}, "run_times": {"this_property": ["r²SCAN+SOC single point with band energies (16 atoms, 48 k-points, with a search for the band edges over many further k-points): 24 s on 16 vCPUs (Intel Xeon)."]}}